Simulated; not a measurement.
{"formula": "Ni5IrGa6", "space_group": "C2/m", "property": "orbital make-up of the electronic states", "method": {"name": "r²SCAN, with Löwdin's projections of the states", "program": "our DFT code", "known_error": "In our tests on 61 crystals, our DFT code and VASP agreed within 0.05 eV on a centre and 1 point on a share nine times in ten, but another choice of orbitals often changes a share by 10 to 60% of itself, and typically moves a centre by 0.1 eV, or by 0.3 for an early metal's d and 0.7 for a metal's p."}, "notes": ["Our DFT code projects the states on free atoms' orbitals, made orthogonal by Löwdin's method, and our own script averages over energy, so counts and shares are approximate.", "A shell's centre is the mean energy of the middle 80% of its filled states, over all its element's atoms, and its marks are the means around their 10% and 90% points. Its count includes its share of the bonds, so a formally empty shell has one too.", "Energies are from the Fermi level, and states are counted down to −12 eV, or −17 for Ga 4s and Ga 4p. A shell may have gaps between its marks, so its centre is a mean and needn't be a level. Weight in a distant band can pull a mark far out, and the centre too.", "Densities of states are of both spins, and are converged to about 5%, except beside narrow peaks and in dips. Those at the Fermi level are averaged over about 0.1 eV, so beside a steep edge they take in its tail.", "The rest of the states lies in shells that aren't named, such as most elements' outer s, or in no orbital, as between the atoms. Most metals' empty p shells aren't projected on, so their neighbours' counts and shares take in part of that weight.", "These states are calculated without spin–orbit coupling, which would split Ir 5d."], "values": {"filled_shells": {"Ni 3d": {"electrons_per_atom": 8.9, "centre_eV": -2.2, "lower_mark_eV": -3.9, "upper_mark_eV": -1.0}, "Ir 5d": {"electrons_per_atom": 8.1, "centre_eV": -3.53, "lower_mark_eV": -6.3, "upper_mark_eV": -1.3}, "Ga 4s": {"electrons_per_atom": 1.0, "centre_eV": -8.06, "lower_mark_eV": -11.1, "upper_mark_eV": -4.4}, "Ga 4p": {"electrons_per_atom": 2.4, "centre_eV": -4.93, "lower_mark_eV": -9.5, "upper_mark_eV": -1.5}}, "states_at_the_fermi_level_per_eV_per_atom": 0.49, "mean_states_per_eV_per_atom_in_ranges_from_the_fermi_level": {"−1.5 to 0 eV": 0.56, "−0.3 to 0 eV": 0.48, "0 to 0.3 eV": 0.41, "0 to 1.5 eV": 0.3}, "shares_at_the_fermi_level_percent": {"Ni 3d": 52, "Ga 4p": 24, "Ir 5d": 13, "Ga 4s": 5, "the rest": 6}, "states_at_the_fermi_level_per_eV_per_atom_of_its_element": {"Ni 3d": 0.61, "Ir 5d": 0.77, "Ga 4s": 0.045, "Ga 4p": 0.23}}, "structure": {"cell": {"a": 13.025, "b": 5.679, "c": 4.171, "beta": 106.62}, "sites": [["Ni", "2a", 0, 0, 0], ["Ni", "4i", 0.1678, 0, 0.6451], ["Ni", "4i", 0.3385, 0, 0.3565], ["Ir", "2b", 0, 0.5, 0], ["Ga", "4h", 0, 0.237, 0.5], ["Ga", "8j", 0.1715, 0.244, 0.1573]], "relaxed_in": "r²SCAN", "starting_structure": "a calculated one from the Alexandria database"}, "ground_state": {"method": "r²SCAN", "program": "our DFT code", "energy_above_hull_meV_per_atom": 62, "magnetic_order": "none"}, "notes_on_the_results": {"notes": ["Within 1.5 eV of the Fermi level the density of states, per eV and atom and averaged over about 0.1 eV, is highest (1.62) at the lower end of that range. Within 1.5 eV of the Fermi level it is lowest (0.20) at the upper end of that range."]}, "run_times": {"this_property": ["Our DFT code, r²SCAN single point with density of states (12 atoms, 441 k-points, 2,873-point k-mesh for the density of states): 62 s on 16 vCPUs (AMD EPYC)."]}}